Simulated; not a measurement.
{"material": "SbI₃ on SnS", "family": "stacked monolayers of unlike semiconductors", "design": {"first": "SnS", "second": "SbI3"}, "what": "The band offsets of one monolayer on another. The barrier for an electron is the second sheet's conduction edge less the first's, and for a hole the first's valence edge less the second's. Where a sheet's two faces are of different elements, the one named last faces the other sheet. A polar sheet's free structure may be given either way up. No sheet's stability was tested. Structures are Cartesian, in Å.", "method": "Each free sheet is relaxed in r²SCAN+rVV10 within its structure type, after a rough relaxation in PBEsol. Its band edges against the vacuum are HSE06's, with r²SCAN's shift by spin–orbit coupling. A slightly strained common cell, relaxed in r²SCAN+rVV10, adds the dipole that joining makes. It stands for a twisted or incommensurate stack, on which the spacing and binding depend. The sheets' mixing of states and screening of each other are left out, as are excitons, and an alloy is one ordered cell. All is in VASP, without spin polarisation.", "check_against_measurements": {"summary": "No barrier for electrons was scored against a measurement in this family. Five between dichalcogenides of Mo, W or Pt were missed by 0.07 eV on average (Baranowski 2017, Li 2021, Catanzaro 2023, Zhao 2024, Zhang 2025). The one that was found for another sheet, from MoS₂ into BN, is converted from two measurements for holes that disagree (Xing 2020, Huberich 2026), and the calculation is 1.3 eV under their mean. The barrier for holes failed its check, mostly through doubtful measurements that it missed by up to 2.8 eV, as from WSe₂ into SnS₂ (Zribi 2019). It was 0.4 to 0.5 eV too small into BN from three dichalcogenides (Ulstrup 2019, Sushko 2020, Magorrian 2022), and 0.4 too large from MoSe₂ into PbI₂ (Xiao 2020). From WS₂ into GaS it is 0.97 eV, against 0.58 for stoichiometric GaS and 0.92 for a sulphur-poor film (Lu 2021). The least change below is a guess from those misses. No binding energy was checked.", "properties": {"barrier for electrons": {"bar": "unchecked", "least_change_taken_as_resolved": "0.6 eV"}}, "failed": {"barrier for holes": "an error in a change of 1.12 eV, against a bar of 0.35 and 1.07 for predicting no change, mostly through three doubtful measurements among nine"}}, "first": {"name": "SnS", "formula": "SnS", "structure_type": "puckered, like black phosphorus", "edges_against_the_facing_vacuum_eV": {"r2SCAN": {"valence": -4.925, "conduction": -3.03}, "HSE06": {"valence": -5.128, "conduction": -2.912}, "HSE06_with_spin_orbit_shift": {"valence": -5.123, "conduction": -2.997}}, "edges_in_this_cell's_zone": ["0.56 Å⁻¹ from Γ", "0.66 Å⁻¹ from Γ"], "gap_eV": 2.126, "least_direct_gap_eV": 2.324, "vacuum_rise_from_far_to_facing_side_eV": -0.0, "before_relaxing": {"symbols": ["Sn", "S", "Sn", "S"], "cell": [[4.026, 0.0, 0.0], [0.0, 4.4408, 0.0], [0.0, 0.0, 16.5864]], "positions": [[0.0, 0.177632, 9.5864], [2.013, 2.042768, 9.5864], [2.013, 2.398032, 7.0], [0.0, -0.177632, 7.0]]}, "relaxed": {"symbols": ["Sn", "S", "Sn", "S"], "cell": [[3.966142, 0.0, 0.0], [0.0, 4.347258, 0.0], [0.0, 0.0, 16.953471]], "positions": [[0.0, 0.215361, 9.953471], [1.983071, 1.958268, 9.53263], [1.983071, 2.38899, 7.0], [0.0, 4.131897, 7.420841]]}}, "second": {"name": "SbI3", "formula": "SbI3", "structure_type": "a honeycomb of octahedra, like BiI₃", "edges_against_the_facing_vacuum_eV": {"r2SCAN": {"valence": -6.303, "conduction": -3.848}, "HSE06": {"valence": -6.57, "conduction": -3.783}, "HSE06_with_spin_orbit_shift": {"valence": -6.431, "conduction": -4.015}}, "edges_in_this_cell's_zone": ["0.33 Å⁻¹ from Γ", "Γ"], "gap_eV": 2.416, "least_direct_gap_eV": 2.592, "vacuum_rise_from_far_to_facing_side_eV": 0.0, "before_relaxing": {"symbols": ["I", "I", "I", "Sb", "I", "I", "Sb", "I"], "cell": [[7.034205, 0.0, 0.0], [-3.517102, 6.0918, 0.0], [0.0, 0.0, 17.204883]], "positions": [[1.172367, 2.0306, 7.0], [2.344735, 0.0, 10.204883], [4.68947, -0.0, 7.0], [0.0, 4.0612, 8.602441], [2.344735, 4.0612, 10.204883], [-2.344735, 4.0612, 7.0], [3.517102, 2.0306, 8.602441], [-1.172367, 2.0306, 10.204883]]}, "relaxed": {"symbols": ["I", "I", "I", "Sb", "I", "I", "Sb", "I"], "cell": [[7.439989, 0.0, 0.0], [-3.719994, 6.443219, 0.0], [0.0, 0.0, 17.555142]], "positions": [[1.267696, 2.195714, 7.0], [2.535392, 0.0, 10.555142], [4.904597, 0.0, 7.0], [0.0, 4.295479, 8.777571], [2.452298, 4.247505, 10.555142], [-2.452298, 4.247505, 7.0], [3.719994, 2.14774, 8.777571], [-1.267696, 2.195714, 10.555142]]}}, "alignment": "type II, with electrons in SbI₃ and holes in SnS, 1.10 eV apart", "barriers_from_first_into_second_eV": {"electron": -1.023, "hole": 1.313}, "stack": {"principal_strains": [[0.0169, 0.0044], [-0.0044, -0.0161]], "spacing_A": 3.539, "rigid_binding_meV_per_A2": 13.62, "rise_of_second_sheet_by_the_dipole_eV": -0.005, "before_relaxing": {"symbols": ["Sn", "S", "Sn", "S", "Sn", "S", "Sn", "S", "Sn", "S", "Sn", "S", "Sn", "S", "Sn", "S", "Sn", "S", "Sn", "S", "Sn", "S", "Sn", "S", "Sn", "S", "Sn", "S", "Sn", "S", "Sn", "S", "Sn", "S", "Sn", "S", "Sn", "S", "Sn", "S", "Sn", "S", "Sn", "S", "Sn", "S", "Sn", "S", "Sn", "S", "Sn", "S", "Sn", "S", "Sn", "S", "Sn", "S", "Sn", "S", "Sn", "S", "Sn", "S", "I", "I", "I", "Sb", "I", "I", "Sb", "I", "I", "I", "I", "Sb", "I", "I", "Sb", "I", "I", "I", "I", "Sb", "I", "I", "Sb", "I", "I", "I", "I", "Sb", "I", "I", "Sb", "I", "I", "I", "I", "Sb", "I", "I", "Sb", "I", "I", "I", "I", "Sb", "I", "I", "Sb", "I"], "cell": [[14.808458, 0.0, 0.0], [3.787056, 19.02748, 0.0], [0.0, 0.0, 24.522613]], "positions": [[14.013979, 5.769348, 9.953471], [11.372802, 5.528218, 9.53263], [11.119048, 5.174739, 7.0], [11.706603, 2.555175, 7.420841], [11.452849, 2.201695, 9.953471], [8.811672, 1.960566, 9.53263], [8.557917, 1.607087, 7.0], [12.932529, 18.015002, 7.420841], [15.907507, 15.283088, 9.953471], [13.26633, 15.041958, 9.53263], [13.012576, 14.688479, 7.0], [13.600131, 12.068915, 7.420841], [13.346377, 11.715435, 9.953471], [10.7052, 11.474306, 9.53263], [10.451445, 11.120826, 7.0], [11.039001, 8.501262, 7.420841], [10.785246, 8.147783, 9.953471], [8.144069, 7.906653, 9.53263], [7.890315, 7.553174, 7.0], [8.47787, 4.93361, 7.420841], [8.224116, 4.58013, 9.953471], [5.582939, 4.339001, 9.53263], [5.329185, 3.985521, 7.0], [5.91674, 1.365957, 7.420841], [5.662986, 1.012478, 9.953471], [3.021809, 0.771348, 9.53263], [2.768054, 0.417869, 7.0], [7.142666, 16.825785, 7.420841], [12.678775, 17.661523, 9.953471], [10.037597, 17.420393, 9.53263], [9.783843, 17.066914, 7.0], [10.371398, 14.44735, 7.420841], [10.117644, 14.09387, 9.953471], [7.476467, 13.852741, 9.53263], [7.222713, 13.499261, 7.0], [7.810268, 10.879697, 7.420841], [7.556514, 10.526218, 9.953471], [4.915337, 10.285088, 9.53263], [4.661582, 9.931609, 7.0], [5.249138, 7.312045, 7.420841], [4.995384, 6.958565, 9.953471], [2.354206, 6.717436, 9.53263], [2.100452, 6.363956, 7.0], [2.688007, 3.744392, 7.420841], [2.434253, 3.390913, 9.953471], [14.601534, 3.149783, 9.53263], [14.34778, 2.796304, 7.0], [0.126877, 0.17674, 7.420841], [18.468637, 18.85074, 9.953471], [15.82746, 18.609611, 9.53263], [15.573706, 18.256131, 7.0], [16.161261, 15.636567, 7.420841], [6.888912, 16.472305, 9.953471], [4.247734, 16.231176, 9.53263], [3.99398, 15.877696, 7.0], [4.581536, 13.258132, 7.420841], [4.327781, 12.904653, 9.953471], [16.495063, 12.663523, 9.53263], [16.241308, 12.310044, 7.0], [2.020405, 9.69048, 7.420841], [16.575109, 9.337, 9.953471], [13.933932, 9.095871, 9.53263], [13.680178, 8.742391, 7.0], [14.267733, 6.122827, 7.420841], [12.65188, 12.854986, 17.522613], [13.923132, 15.016375, 13.967471], [12.75324, 17.036091, 17.522613], [11.463534, 10.740822, 15.745042], [10.294063, 12.854986, 13.967471], [12.71591, 8.673882, 17.522613], [11.48241, 14.96915, 15.745042], [13.903834, 10.693598, 13.967471], [8.921452, 6.512493, 17.522613], [10.192704, 8.673882, 13.967471], [9.022811, 10.693598, 17.522613], [7.733106, 4.398329, 15.745042], [6.563635, 6.512493, 13.967471], [8.985481, 2.331389, 17.522613], [7.751981, 8.626657, 15.745042], [10.173406, 4.351104, 13.967471], [5.191023, 0.17, 17.522613], [6.462275, 2.331389, 13.967471], [5.292383, 4.351105, 17.522613], [7.789733, 17.083315, 15.745042], [2.833206, 0.169999, 13.967471], [9.042109, 15.016375, 17.522613], [4.021553, 2.284164, 15.745042], [10.230034, 17.036091, 13.967471], [5.247651, 12.854986, 17.522613], [6.518903, 15.016375, 13.967471], [5.34901, 17.036091, 17.522613], [4.059305, 10.740822, 15.745042], [2.889834, 12.854986, 13.967471], [5.31168, 8.673882, 17.522613], [4.07818, 14.96915, 15.745042], [6.499605, 10.693598, 13.967471], [16.325681, 6.512493, 17.522613], [2.788474, 8.673882, 13.967471], [16.42704, 10.693598, 17.522613], [15.137335, 4.398329, 15.745042], [13.967864, 6.512493, 13.967471], [1.581252, 2.331389, 17.522613], [15.15621, 8.626657, 15.745042], [2.769177, 4.351104, 13.967471], [12.595252, 0.17, 17.522613], [13.866504, 2.331389, 13.967471], [12.696612, 4.351105, 17.522613], [15.193963, 17.083315, 15.745042], [10.237436, 0.169999, 13.967471], [16.446338, 15.016375, 17.522613], [11.425782, 2.284164, 15.745042], [17.634263, 17.036091, 13.967471]]}, "relaxed": {"symbols": ["Sn", "S", "Sn", "S", "Sn", "S", "Sn", "S", "Sn", "S", "Sn", "S", "Sn", "S", "Sn", "S", "Sn", "S", "Sn", "S", "Sn", "S", "Sn", "S", "Sn", "S", "Sn", "S", "Sn", "S", "Sn", "S", "Sn", "S", "Sn", "S", "Sn", "S", "Sn", "S", "Sn", "S", "Sn", "S", "Sn", "S", "Sn", "S", "Sn", "S", "Sn", "S", "Sn", "S", "Sn", "S", "Sn", "S", "Sn", "S", "Sn", "S", "Sn", "S", "I", "I", "I", "Sb", "I", "I", "Sb", "I", "I", "I", "I", "Sb", "I", "I", "Sb", "I", "I", "I", "I", "Sb", "I", "I", "Sb", "I", "I", "I", "I", "Sb", "I", "I", "Sb", "I", "I", "I", "I", "Sb", "I", "I", "Sb", "I", "I", "I", "I", "Sb", "I", "I", "Sb", "I"], "cell": [[14.808458, 0.0, 0.0], [3.787056, 19.02748, 0.0], [0.0, 0.0, 24.081052]], "positions": [[14.024857, 5.744854, 9.873719], [11.362496, 5.526034, 9.557676], [11.114417, 5.147358, 7.023967], [11.699402, 2.566589, 7.410535], [11.456071, 2.18697, 9.951069], [8.802615, 1.970274, 9.576348], [8.564821, 1.593846, 7.034102], [12.93507, 18.034448, 7.414448], [15.914805, 15.268413, 9.940939], [13.261372, 15.058206, 9.537803], [13.017706, 14.674365, 7.005488], [13.595686, 12.090983, 7.384826], [13.338145, 11.715247, 9.918085], [10.694657, 11.488272, 9.565369], [10.458173, 11.114192, 7.022564], [11.033787, 8.511715, 7.358002], [10.811057, 8.129272, 9.887991], [8.146213, 7.921016, 9.567102], [7.894274, 7.535627, 7.030149], [8.469936, 4.949194, 7.40193], [8.216614, 4.564351, 9.941111], [5.567253, 4.353787, 9.566774], [5.336885, 3.977411, 7.024836], [5.917562, 1.386066, 7.395432], [5.656034, 0.98325, 9.920508], [3.018347, 0.769811, 9.526853], [2.768401, 0.392314, 7.0], [7.139428, 16.841113, 7.387627], [12.680704, 17.638281, 9.94163], [10.036226, 17.430574, 9.532999], [9.783141, 17.046984, 7.00124], [10.368091, 14.463363, 7.380139], [10.122393, 14.099228, 9.918656], [7.474155, 13.880637, 9.56463], [7.22475, 13.49156, 7.024388], [7.811405, 10.90025, 7.377616], [7.578322, 10.51227, 9.912703], [4.916467, 10.294378, 9.564247], [4.66652, 9.91751, 7.028408], [5.244642, 7.328599, 7.404493], [4.981964, 6.950499, 9.933743], [2.336225, 6.730111, 9.573508], [2.110058, 6.356742, 7.024678], [2.684264, 3.753792, 7.344301], [2.44642, 3.370491, 9.874443], [14.596223, 3.153264, 9.543259], [14.343786, 2.770245, 7.015676], [0.124367, 0.188396, 7.412998], [18.467263, 18.829857, 9.947655], [15.825364, 18.621247, 9.560941], [15.579529, 18.242587, 7.02572], [16.164052, 15.655915, 7.406568], [6.896933, 16.480912, 9.932732], [4.243438, 16.241687, 9.566871], [3.998949, 15.863984, 7.025852], [4.577677, 13.269109, 7.381668], [4.356041, 12.897753, 9.922807], [16.500763, 12.680327, 9.561474], [16.248654, 12.298825, 7.022889], [2.012671, 9.705761, 7.36699], [16.565573, 9.346881, 9.903241], [13.913081, 9.113674, 9.559195], [13.684229, 8.73919, 7.017897], [14.263296, 6.141277, 7.345361], [12.673093, 12.849653, 17.055832], [13.915918, 14.998685, 13.438018], [12.746857, 17.050837, 17.041276], [11.455076, 10.740102, 15.281917], [10.281162, 12.831972, 13.45895], [12.72317, 8.643908, 17.071354], [11.48792, 14.983719, 15.2523], [13.910685, 10.693641, 13.463795], [8.947239, 6.529148, 17.06764], [10.164798, 8.658342, 13.474687], [9.023484, 10.723592, 17.05862], [7.731671, 4.383993, 15.247024], [6.56309, 6.512716, 13.447537], [8.997752, 2.304933, 17.051839], [7.75951, 8.615102, 15.282081], [10.176373, 4.363714, 13.440466], [5.20799, 0.155084, 17.048721], [6.481012, 2.341697, 13.445462], [5.294759, 4.368273, 17.050666], [7.783333, 17.08119, 15.249129], [2.828446, 0.17638, 13.424398], [9.046499, 14.996742, 17.046846], [4.017843, 2.293388, 15.264105], [10.221273, 17.047394, 13.432578], [5.267244, 12.859467, 17.05827], [6.510454, 14.968146, 13.457275], [5.352073, 17.056131, 17.043953], [4.061067, 10.71957, 15.274391], [2.827798, 12.85714, 13.479324], [5.302424, 8.651979, 17.074116], [4.078933, 14.957984, 15.255451], [6.466981, 10.719266, 13.464824], [1.538997, 6.489801, 17.081052], [2.822965, 8.621449, 13.507659], [16.417312, 10.724636, 17.080415], [15.124031, 4.404667, 15.287986], [13.947517, 6.541497, 13.500341], [1.596015, 2.296516, 17.052116], [15.155145, 8.645525, 15.297281], [2.780244, 4.411678, 13.514517], [12.612996, 0.152971, 17.051979], [13.86537, 2.324357, 13.439221], [12.697915, 4.37308, 17.062439], [15.207678, 17.080554, 15.247064], [10.227572, 0.190093, 13.429882], [16.442481, 15.000512, 17.048481], [11.429381, 2.285104, 15.237966], [17.630989, 17.066435, 13.448493]]}}, "run_times": ["r²SCAN+rVV10 relaxation of a free sheet in VASP, on 8×8 k-points (4 atoms): 1,563 s on 16 vCPUs (AMD EPYC).", "r²SCAN and HSE06 bands of a free sheet in VASP, on 12×12 k-points (4 atoms): 526 s on 16 vCPUs (AMD EPYC).", "r²SCAN bands of a free sheet with spin–orbit coupling in VASP, on 36×36 k-points (4 atoms): 2,094 s on 16 vCPUs (AMD EPYC).", "r²SCAN+rVV10 relaxation of a free sheet in VASP, on 5×5 k-points (8 atoms): 1,264 s on 16 vCPUs (Intel Xeon).", "r²SCAN and HSE06 bands of a free sheet in VASP, on 6×6 k-points (8 atoms): 118 s on 60 vCPUs (AMD EPYC).", "r²SCAN bands of a free sheet with spin–orbit coupling in VASP, on 6×6 k-points (8 atoms): 300 s on 60 vCPUs (Intel Xeon).", "r²SCAN+rVV10 search for the stack's spacing in VASP, on 2×2 k-points (112 atoms): 16,993 s on 60 vCPUs (AMD EPYC).", "r²SCAN+rVV10 relaxation of the stack in VASP, on 2×2 k-points (112 atoms): 8,725 s on 60 vCPUs (AMD EPYC).", "r²SCAN+rVV10 energy and dipole of the stack in VASP, on 2×2 k-points (112 atoms): 3,187 s on 60 vCPUs (Intel Xeon).", "r²SCAN+rVV10 energy and dipole of the stack's lower sheet in VASP, on 2×2 k-points (64 atoms): 1,994 s on 60 vCPUs (Intel Xeon).", "r²SCAN+rVV10 energy and dipole of the stack's upper sheet in VASP, on 2×2 k-points (48 atoms): 611 s on 60 vCPUs (AMD EPYC)."]}